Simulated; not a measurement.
{"reaction": "SiMe2Cl2 + H2O → SiMeCl2(OH) + CH4", "what": "Exchange of Me in dichlorodimethylsilane with H2O, in the gas", "ligands": {"Me": "methyl", "OH": "hydroxo"}, "about": "Each species is calculated as one uncharged molecule in vacuum, in its lowest form found, whatever its form in a real solid, liquid or vapour. Molecules are chosen to fill series, and some have never been made.", "series": ["Exchange of Me in SiMe2Z2 with H2O, in the gas", "Exchange of Me in SiMe2Cl2 with a co-reactant, in the gas"], "method": {"program": "The DFT code, in Gaussian basis sets, with all electrons and scalar relativity (X2C).", "structures": "Shapes, conformers and spins were searched with the learned potential OrbMol-v2. The lowest few of each spin were then relaxed in PBE0-D3(BJ), which also gave the harmonic vibrations. That used x2c-TZVPPall on C and H, and the energies' basis on other atoms.", "energies": "Single points on those structures, each with a search for lower electronic states, in x2c-TZVPPall (quadruple zeta from K on) with added diffuse functions, and with no counterpoise correction. Open shells are unrestricted, and so is a singlet where that lowers it. Each species has the spin that is lowest in ωB97M-V, which is the main method. ωB97M(2) is a double hybrid.", "CCSD(T)": "On restricted Hartree–Fock orbitals, in x2c-TZVPPall, plus MP2's change on going to x2c-QZVPPall with added diffuse functions. Hf to Hg instead have cc-pwCVTZ-PP and cc-pwCVQZ-PP, with core potentials. The valence is correlated, with any shells just under it, and the rest is frozen. It isn't extrapolated to a complete basis.", "thermal_terms": "An ideal gas at 1 bar, of rigid rotors with PBE0-D3(BJ)'s unscaled harmonic vibrations. The entropy of modes under about 100 cm⁻¹ is damped by Grimme's formula. Only one conformer counts, so entropies and free energies of floppy molecules are rough. All the methods share these terms, and the spin–orbit shift.", "charges_and_bond_orders": "Intrinsic charges and spin populations come from the DFT code's own form of intrinsic atomic orbitals, and bond orders are Wiberg–Mayer indices in similar orbitals.", "spin_orbit_coupling": "Only degenerate radicals' first-order lowering is counted, from their PBE0 orbitals, or for a free atom from the DFT code's built-in PBE atom."}, "check_against_measurements": "On 30 measured exchange enthalpies (nearly all the mean, per ligand, of replacing all of a centre's halides, methyls or hydrides with HF or water), ωB97M-V is off by a mean of 5 kJ/mol (11%), and passes the marks that were set beforehand. Its changes between like molecules are 19% off, and 58 of the 58 clear ones have the right sign. The other methods' mean errors are PBE0-D3(BJ) 15% on 32, r²SCAN-D4 10% on 32, ωB97M(2) 9.7%, CCSD(T) 7.6%. Cases that the two ωB97M functionals were probably fitted to don't count for those.", "check_of_the_search": "Of 139 random reactions that were searched again, with 2.5 times the effort and other random starts, 0 of 263 species and 2 of 32 saddles came out over 4 kJ/mol lower. The largest fall in a barrier was 41 kJ/mol (13%). The reaction enthalpies moved by a mean of 0.1 kJ/mol (0.04%). That leaves out 1 whose repeat hadn't ended.", "products_less_reactants": {"enthalpy_at_298_K_kJ_per_mol": {"ωB97M-V": -101.1, "PBE0-D3(BJ)": -94.4, "r²SCAN-D4": -105.6, "ωB97M(2)": -101.6, "CCSD(T)": -102.4}, "agreement": "The 5 values agree on its sign. They span 11 kJ/mol, or 11% of ωB97M-V's.", "its_parts_kJ_per_mol": {"ωB97M-V electronic energy": -101.7, "spin–orbit shift": 0.0, "PBE0-D3(BJ) zero-point energy": 1.8, "heating to 298 K": -1.1}, "PBE0-D3(BJ)_entropy_at_298_K_J_per_mol_K": -5, "ωB97M-V_Gibbs_energy_at_1_bar_kJ_per_mol": {"298 K": -100, "500 K": -98, "700 K": -97}, "D3(BJ)_dispersion's_part_of_PBE0's_value_kJ_per_mol": 3.5}, "barrier": {"path": "One step, in the reactant's spin, in which one molecule of the co-reactant binds to the centre, and passes a hydrogen to the leaving ligand's donor atom. No other mechanism was searched, and one may be faster. Any complex of the two reactants isn't calculated here. Where a Lewis acid meets a base such as NH3 or H2O, the barrier from their complex can be higher by 100 kJ/mol or more.", "search": "It's the lowest found in 16 tries with the learned potential OrbMol-v2, refined in PBE0-D3(BJ). Only the potential's own saddle, which lies close by, was followed downhill to both sides.", "check_against_measurements": "This kind of step is unchecked, as the check had no such case. A check on 9 measured activation energies (of β-hydride elimination from alkyls of B, Al and Ga, and of the decay of SiH4, Si2H6 and GeH4) missed its marks, as only 5 gave a saddle in PBE0. With ωB97M-V added for such saddles, 9 of the same cases give one, and ωB97M-V is off by a mean of 10 kJ/mol (6.3%), and most on Si2H6, whose saddle lies under its products. Its changes between like molecules are 83% off, and too few are clear for a verdict.", "from_the_separate_reactants_to_the_saddle_without_tunnelling": {"enthalpy_at_298_K_kJ_per_mol": {"ωB97M-V": 185.6, "PBE0-D3(BJ)": 176.4, "r²SCAN-D4": 169.6, "ωB97M(2)": 193.7, "CCSD(T)": 195.5}, "agreement": "The 5 values agree on its sign. They span 26 kJ/mol, or 14% of ωB97M-V's.", "its_parts_kJ_per_mol": {"ωB97M-V electronic energy": 193.7, "spin–orbit shift": 0.0, "PBE0-D3(BJ) zero-point energy": -2.4, "heating to 298 K": -5.7}, "PBE0-D3(BJ)_entropy_at_298_K_J_per_mol_K": -150, "ωB97M-V_Gibbs_energy_at_1_bar_kJ_per_mol": {"298 K": 230, "500 K": 262, "700 K": 294}, "D3(BJ)_dispersion's_part_of_PBE0's_value_kJ_per_mol": -8.7}, "saddle_in_PBE0-D3(BJ)": {"imaginary_wavenumber_cm⁻¹": 1174, "breaking": [{"bond": "O–H", "length_Å": 1.28, "order": 0.32}, {"bond": "Si–C", "length_Å": 2.173, "order": 0.42}], "forming": [{"bond": "C–H", "length_Å": 1.311, "order": 0.42}, {"bond": "Si–O", "length_Å": 1.847, "order": 0.46}], "moving_hydrogen's_intrinsic_charge_e": 0.33, "centre's_intrinsic_charge_e": 1.31, "atoms_Å": "Si 0.000 0.000 0.000; C 1.308 0.230 -1.719; H 1.189 0.070 -2.804; H 1.445 1.301 -1.588; H 2.189 -0.316 -1.396; C -1.162 1.396 0.365; H -1.012 2.190 -0.372; H -0.976 1.812 1.353; H -2.192 1.052 0.278; Cl 1.693 0.680 1.124; Cl -0.192 -1.789 1.062; O -1.031 -0.688 -1.369; H 0.146 -0.374 -1.765; H -1.243 -1.620 -1.270"}}, "rates": {"method": "Transition-state theory for this one path, with no tunnelling or recrossing, for a free precursor molecule in 100 Pa of the co-reactant. It's capped where the step or its reverse would outrun the collisions of hard spheres 5 Å across. Where the two bind by over about 90 kJ/mol, most of the precursor can be held as their complex, and reacts more slowly than this. It's the forward rate alone, in the high-pressure limit, so a small molecule at a reactor's pressure can be far slower, and a surface far faster. The rates aren't checked against measurements, and an error of 10 kJ/mol changes one 8-fold at 300 °C. The methods share their entropies, whose error can be tenfold too, and isn't in the spread.", "200 °C": {"log10_of_the_rate_per_s": {"ωB97M-V": -18.5, "PBE0-D3(BJ)": -17.5, "r²SCAN-D4": -16.7, "ωB97M(2)": -19.4, "CCSD(T)": -19.6}, "spread_across_methods_in_powers_of_ten": 2.9, "in_ωB97M-V": {"set_by": "the saddle", "ΔH_kJ_per_mol": 186, "log10_of_the_prefactor_of_exp(−ΔH/RT)_per_s": 2.0}}, "300 °C": {"log10_of_the_rate_per_s": {"ωB97M-V": -14.9, "PBE0-D3(BJ)": -14.0, "r²SCAN-D4": -13.4, "ωB97M(2)": -15.6, "CCSD(T)": -15.8}, "spread_across_methods_in_powers_of_ten": 2.4, "in_ωB97M-V": {"set_by": "the saddle", "ΔH_kJ_per_mol": 186, "log10_of_the_prefactor_of_exp(−ΔH/RT)_per_s": 2.1}}, "400 °C": {"log10_of_the_rate_per_s": {"ωB97M-V": -12.3, "PBE0-D3(BJ)": -11.6, "r²SCAN-D4": -11.1, "ωB97M(2)": -13.0, "CCSD(T)": -13.1}, "spread_across_methods_in_powers_of_ten": 2.0, "in_ωB97M-V": {"set_by": "the saddle", "ΔH_kJ_per_mol": 187, "log10_of_the_prefactor_of_exp(−ΔH/RT)_per_s": 2.2}}}, "species": [{"species": "SiMe2Cl2", "name": "dichlorodimethylsilane", "formula": "C2H6Cl2Si", "spin": "singlet", "starts_relaxed": {"by the learned potential": 16, "by DFT, until clearly higher": 1}, "in_PBE0-D3(BJ)": {"bonds_to_the_centre": [{"ligand": "Me", "count": 2, "distances_Å": {"Si–C": 1.849}, "bond_order": 0.89, "relaxed_force_constant_N_per_m": 306, "ligand's_intrinsic_charge_e": -0.26}, {"ligand": "Cl", "count": 2, "distances_Å": {"Si–Cl": 2.059}, "bond_order": 0.88, "relaxed_force_constant_N_per_m": 268, "ligand's_intrinsic_charge_e": -0.34}], "angles_degrees": {"C–Si–C": [115], "C–Si–Cl": [109], "Cl–Si–Cl": [108]}, "centre's_charge_e": {"intrinsic": 1.2, "Bader": 2.88}, "dipole_moment_D": 2.41, "highest_filled_level_eV": -8.64, "orbital_gap_eV": 8.3, "zero_point_energy_kJ_per_mol": 203.6, "entropy_at_298_K_J_per_mol_K": 359, "strongest_harmonic_infrared_bands_[cm⁻¹,km/mol]": [[547, 119], [810, 75], [836, 128], [862, 86], [1280, 63]], "atoms_Å": "Si 0.000 0.000 0.000; C 0.774 -0.042 -1.679; H 0.045 -0.366 -2.423; H 1.137 0.951 -1.952; H 1.616 -0.735 -1.693; C -1.443 1.147 0.153; H -1.139 2.171 -0.071; H -1.846 1.118 1.166; H -2.232 0.855 -0.543; Cl 1.432 0.557 1.372; Cl -0.620 -1.903 0.484"}}, {"species": "H2O", "name": "water", "formula": "H2O", "smiles": "O", "spin": "singlet"}, {"species": "SiMeCl2(OH)", "name": "dichloro(hydroxy)(methyl)silane", "formula": "CH4Cl2OSi", "spin": "singlet", "starts_relaxed": {"by the learned potential": 24, "by DFT, until clearly higher": 1}, "in_PBE0-D3(BJ)": {"bonds_to_the_centre": [{"ligand": "Me", "count": 1, "distances_Å": {"Si–C": 1.837}, "bond_order": 0.88, "relaxed_force_constant_N_per_m": 321, "ligand's_intrinsic_charge_e": -0.26}, {"ligand": "Cl", "count": 2, "distances_Å": {"Si–Cl": 2.052}, "bond_order": 0.87, "relaxed_force_constant_N_per_m": 273, "ligand's_intrinsic_charge_e": -0.34}, {"ligand": "OH", "count": 1, "distances_Å": {"Si–O": 1.626}, "bond_order": 0.81, "relaxed_force_constant_N_per_m": 500, "ligand's_intrinsic_charge_e": -0.43}], "angles_degrees": {"C–Si–Cl": [111], "C–Si–O": [109], "Cl–Si–Cl": [106], "Cl–Si–O": [110]}, "centre's_charge_e": {"intrinsic": 1.36, "Bader": 3.01}, "dipole_moment_D": 1.05, "highest_filled_level_eV": -9.0, "orbital_gap_eV": 8.58, "zero_point_energy_kJ_per_mol": 144.7, "entropy_at_298_K_J_per_mol_K": 357, "strongest_harmonic_infrared_bands_[cm⁻¹,km/mol]": [[563, 180], [810, 90], [860, 276], [953, 70], [3933, 113]], "atoms_Å": "Si 0.000 0.000 0.000; C -0.825 -1.318 0.977; H -1.908 -1.199 0.922; H -0.519 -1.263 2.022; H -0.556 -2.298 0.582; Cl 2.042 -0.183 0.097; Cl -0.450 1.858 0.746; O -0.494 -0.112 -1.545; H -0.149 0.511 -2.185"}}, {"species": "CH4", "name": "methane", "formula": "CH4", "smiles": "C", "spin": "singlet"}], "run_times": ["search over shapes, conformers and spins, with the learned potential OrbMol-v2, 4 runs (3 to 11 atoms): 13 to 42 s each on 4 vCPUs (AMD EPYC).", "PBE0-D3(BJ) relaxations and vibrations, in the DFT code, 4 runs (3 to 11 atoms): 7 to 100 s each on 4 vCPUs (AMD EPYC).", "single points in four functionals, with PBE0's charges and bond orders, in the DFT code, 4 runs (3 to 11 atoms): 13 to 71 s each on 4 vCPUs (AMD EPYC).", "CCSD(T) in a triple-zeta basis, and MP2 in a quadruple-zeta one, in the DFT code, 2 runs (11 to 14 atoms): 30 to 82 s each on 16 vCPUs (AMD EPYC).", "CCSD(T) in a triple-zeta basis, and MP2 in a quadruple-zeta one, in the DFT code, 2 runs (3 to 5 atoms): 3 to 5 s each on 4 vCPUs (AMD EPYC).", "CCSD(T) in a triple-zeta basis, and MP2 in a quadruple-zeta one, in the DFT code (9 atoms): 37 s on 8 vCPUs (AMD EPYC).", "search for the saddle point, with the learned potential OrbMol-v2 (14 atoms): 269 s on 4 vCPUs (AMD EPYC).", "PBE0-D3(BJ) saddle search and vibrations, in the DFT code (14 atoms): 58 s on 8 vCPUs (AMD EPYC).", "single points in four functionals, with PBE0's charges and bond orders, in the DFT code (14 atoms): 60 s on 8 vCPUs (AMD EPYC)."]}